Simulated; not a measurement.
{"material": "amorphous SiO₂/largely crystalline HfO₂ with an oxide layer of 50% Tl and 50% Y", "family": "dipole layers between amorphous silica and largely crystalline hafnia", "design": {"dopant": "Y", "codopant": "Tl", "share": 50}, "added_cations_1e14_per_cm2": {"Tl": 3.63, "Y": 3.63}, "method": "Learned potentials made this structure. NEP89 quenched the two films, and PET-MAD relaxed them, and then, with every mass set to 25 u, melted the middle of the stack at 5000 K, held it at 3200 K for 4.5 ps, cooled it to 1400 K in 9 ps and then to 100 K, and relaxed it. r²SCAN at 500 eV (PAW, Γ point, dipole correction) then relaxed it for up to 12 steps, towards 0.12 eV/Å. Atoms tagged 0 stayed where the potentials put them, and those tagged 2 moved as one body. The undoped stacks' and crystalline oxides' values were calculated beforehand in the DFT code, with the same PAW files. A threshold shift is the vacuum step of a blank, which is the same stack with a layer of HfO₂, less this stack's.", "check_against_measurements": "This method missed its check: for six elements, differences between mean shifts were 0.32 V off, where 0.25 was allowed and predicting no change gives 0.44. That supports a large change's direction, and not its size. The other quantities are unchecked. No measured shift was compared for Tl. Measured with Y alone, in other stacks: −0.14 V for 0.1 nm of its oxide, and −0.22 V for 0.7 nm (Zheng et al., IEEE Transactions on Electron Devices, 2022).", "limits": "There is no silicon channel, gate metal or fixed charge, and the layer was put at the interface by hand. The potentials have no explicit long-range electrostatics. PET-MAD's energies favour large dipoles more than r²SCAN's do, so it probably exaggerates differences between layers. The slab's free faces can set its gap. The melt's height is fixed by an assumed volume for each oxide, which the added thickness mostly repeats.", "note": "This is one small glass. Its step scatters from glass to glass by 0.6 to 1.2 V, depending on the layer, so only the mean of many is a prediction. A state's shares are as the DFT code divides it among the atoms, and another division would give other shares.", "zero_of_the_shifts": "The blank only adds HfO₂ to HfO₂, which should shift nothing, yet its vacuum step lies 0.26 ± 0.05 V from that of the stack with no layer, for an unknown cause. So the zero of these shifts is unsure by about that much, and those from the blank were mostly more negative than the measured ones.", "threshold_shift_of_all_cells_V": {"mean": -0.823, "standard_error": 0.08, "cells": 124, "mean_from_the_stack_with_no_layer": -0.56}, "r2SCAN": {"vacuum_step_hafnia_less_silica_eV": -1.831, "slab_gap_eV": 3.586, "highest_filled_state_shares": {"O": 0.69, "Si": 0.02, "Hf": 0.02, "Y": 0.0, "Tl": 0.27}, "lowest_empty_state_shares": {"O": 0.42, "Si": 0.0, "Hf": 0.58, "Y": 0.0, "Tl": 0.0}, "threshold_shift_V": 0.242, "largest_force_left_eV_per_angstrom": 0.43, "dopants": {"Tl": {"effective_coordination_number": 3.0, "oxygen_bond_angstrom": 2.539, "share_of_its_oxygens_on_Si": 0.77, "share_of_its_oxygens_on_Hf": 0.31}, "Y": {"effective_coordination_number": 5.0, "oxygen_bond_angstrom": 2.222, "share_of_its_oxygens_on_Si": 0.42, "share_of_its_oxygens_on_Hf": 0.68}}, "Si_O_Si_bridges": 44, "oxygens_on_one_Si": 9, "O_O_bonds": 0}, "structure_from_the_learned_potentials": {"cell_angstrom": [10.5, 10.5, 29.0], "elements": "O Si O O Si O O O O O O O Si Si O O Si Si O O Si O O O O O O Si Si O Si Si O Si Si Si O Si O O O Si Si O O O O O Si Si O O Si Si O O O O O O Si O O O O Si O O O O Si O O O O Hf O O Hf O O O O O O O Hf O O O O O O Hf O O O O Hf O O O Hf Hf O O Hf Hf O O O O O O O O Hf O Hf O Hf Hf O Hf O Hf O Hf O Hf Hf O Hf O O Hf O Hf Hf O O Hf O Hf O O Y Tl O O Tl O Y O O Y Tl Y O Tl", "tags": "1110101000100111000001001001111110110001010111110001001000010100101100101222221122111122212121221122121111222111111212221222212121112121222112111111111111111111", "positions_angstrom": [[5.039, 4.381, 9.96], [1.268, 9.212, 11.848], [0.765, 2.621, 11.592], [10.174, 3.996, 5.11], [6.087, 4.096, 11.148], [6.128, 1.006, 5.588], [4.858, 1.911, 9.317], [4.032, 7.667, 8.212], [0.287, 7.834, 7.426], [8.171, 8.088, 7.776], [6.074, 2.567, 11.815], [9.475, 1.37, 5.502], [5.433, 10.312, 6.482], [4.041, 3.368, 9.123], [9.76, 8.42, 9.753], [8.627, 1.799, 12.478], [9.619, 8.668, 8.176], [2.504, 10.096, 6.744], [2.319, 4.42, 5.489], [2.261, 8.677, 5.942], [0.765, 8.012, 5.882], [6.769, 7.095, 9.793], [1.303, 0.606, 6.371], [10.314, 9.224, 5.271], [8.808, 7.528, 12.166], [5.412, 8.695, 6.165], [7.575, 3.194, 5.412], [2.429, 6.57, 11.609], [2.962, 1.716, 15.243], [3.588, 6.548, 12.826], [6.166, 8.371, 10.639], [7.666, 2.301, 11.353], [10.493, 4.169, 9.63], [4.936, 7.294, 6.907], [5.253, 6.528, 12.915], [1.26, 3.758, 10.602], [6.409, 2.52, 7.715], [6.594, 1.3, 8.776], [6.242, 6.45, 7.354], [2.624, 3.17, 9.908], [8.523, 5.543, 8.334], [8.984, 8.724, 11.168], [10.264, 0.127, 6.155], [7.643, 1.385, 9.953], [2.956, 7.18, 10.242], [1.812, 2.253, 14.248], [5.723, 7.85, 12.117], [7.481, 9.355, 10.839], [9.132, 2.937, 5.819], [0.816, 5.0, 5.742], [6.099, 10.469, 7.965], [4.837, 9.141, 10.083], [6.217, 2.586, 6.089], [9.75, 4.507, 8.208], [1.362, 7.622, 12.322], [9.269, 3.171, 7.423], [0.504, 5.069, 7.341], [4.152, 6.164, 6.031], [0.719, 6.55, 5.178], [2.289, 9.477, 10.65], [3.755, 4.588, 6.262], [1.711, 5.134, 11.419], [2.544, 9.824, 8.336], [3.454, 4.271, 7.825], [10.182, 9.771, 11.757], [7.463, 6.754, 8.347], [5.872, 5.201, 12.264], [7.703, 3.903, 10.794], [3.888, 0.28, 6.342], [4.923, 3.544, 5.763], [3.318, 8.656, 9.41], [9.679, 10.195, 7.618], [4.869, 2.462, 18.217], [2.661, 2.464, 21.87], [10.435, 2.456, 22.064], [4.065, 7.705, 22.36], [2.693, 0.707, 23.821], [7.945, 0.708, 23.821], [8.373, 4.154, 18.4], [4.494, 1.922, 14.898], [10.429, 5.952, 22.069], [7.939, 4.206, 23.835], [9.594, 4.194, 20.25], [4.126, 7.654, 16.202], [5.414, 0.612, 20.293], [1.491, 7.898, 16.07], [9.312, 4.202, 22.36], [2.689, 4.204, 23.83], [0.254, 0.701, 23.879], [7.508, 9.754, 18.669], [2.652, 5.95, 21.872], [2.241, 9.322, 18.266], [7.902, 5.95, 21.874], [8.534, 7.854, 18.358], [7.912, 2.466, 21.874], [10.436, 9.45, 22.061], [6.881, 4.504, 19.665], [1.719, 5.64, 17.797], [1.403, 2.455, 23.452], [7.942, 7.703, 23.825], [10.027, 9.396, 18.14], [5.5, 7.71, 23.89], [5.635, 6.163, 16.366], [8.708, 0.771, 17.736], [9.857, 2.676, 18.097], [7.46, 0.963, 16.275], [4.065, 4.206, 22.359], [6.654, 2.458, 23.457], [5.181, 9.455, 22.068], [7.226, 4.515, 16.792], [9.685, 0.668, 20.29], [9.491, 5.945, 18.269], [7.281, 7.395, 16.871], [4.456, 4.194, 20.256], [7.492, 2.221, 18.686], [0.25, 7.704, 23.884], [5.564, 6.032, 19.939], [5.505, 0.706, 23.882], [9.317, 7.701, 22.357], [5.498, 4.206, 23.888], [6.305, 9.296, 20.214], [4.071, 0.708, 22.356], [2.69, 7.703, 23.827], [6.649, 5.956, 23.46], [5.186, 2.459, 22.067], [5.885, 2.558, 19.866], [5.178, 5.958, 22.073], [0.694, 9.306, 19.786], [2.659, 9.454, 21.871], [0.583, 5.742, 19.578], [2.646, 7.447, 17.628], [1.599, 3.963, 19.679], [1.402, 9.451, 23.452], [10.254, 0.716, 16.308], [7.911, 9.454, 21.872], [0.311, 2.416, 19.884], [0.248, 4.202, 23.886], [9.322, 0.703, 22.354], [6.652, 9.455, 23.454], [2.408, 2.25, 16.761], [4.513, 6.142, 18.271], [1.398, 5.95, 23.456], [1.64, 7.448, 19.653], [1.47, 0.373, 17.175], [7.083, 7.389, 19.661], [4.739, 7.912, 20.323], [2.746, 8.531, 14.623], [7.171, 9.275, 14.906], [2.748, 0.072, 15.581], [1.428, 0.939, 19.138], [0.495, 4.042, 15.842], [5.78, 6.586, 14.407], [5.957, 2.653, 16.335], [9.697, 7.834, 20.225], [4.571, 4.475, 16.272], [0.21, 1.312, 13.112], [3.833, 1.067, 11.667], [3.324, 4.024, 18.135], [1.708, 10.043, 13.16], [9.357, 5.395, 12.651]]}, "structure_after_r2SCAN": {"cell_angstrom": [10.5, 10.5, 29.0], "elements": "O Si O O Si O O O O O O O Si Si O O Si Si O O Si O O O O O O Si Si O Si Si O Si Si Si O Si O O O Si Si O O O O O Si Si O O Si Si O O O O O O Si O O O O Si O O O O Si O O O O Hf O O Hf O O O O O O O Hf O O O O O O Hf O O O O Hf O O O Hf Hf O O Hf Hf O O O O O O O O Hf O Hf O Hf Hf O Hf O Hf O Hf O Hf Hf O Hf O O Hf O Hf Hf O O Hf O Hf O O Y Tl O O Tl O Y O O Y Tl Y O Tl", "tags": "1110101000100111000001001001111110110001010111110001001000010100101100101222221122111122212121221122121111222111111212221222212121112121222112111111111111111111", "positions_angstrom": [[4.959, 4.442, 10.077], [1.254, 9.266, 11.858], [0.798, 2.627, 11.556], [10.174, 3.996, 5.11], [6.002, 4.148, 11.272], [6.128, 1.006, 5.588], [4.852, 1.962, 9.326], [4.032, 7.667, 8.212], [0.287, 7.834, 7.426], [8.171, 8.088, 7.776], [5.972, 2.582, 11.856], [9.475, 1.37, 5.502], [5.433, 10.312, 6.482], [4.032, 3.418, 9.157], [9.745, 8.421, 9.75], [8.503, 1.829, 12.476], [9.619, 8.668, 8.176], [2.504, 10.096, 6.744], [2.319, 4.42, 5.489], [2.261, 8.677, 5.942], [0.765, 8.012, 5.882], [6.769, 7.065, 9.806], [1.303, 0.606, 6.371], [10.314, 9.224, 5.271], [8.888, 7.464, 12.147], [5.412, 8.695, 6.165], [7.575, 3.194, 5.412], [2.284, 6.598, 11.491], [2.061, 1.891, 15.625], [3.533, 6.34, 12.481], [6.143, 8.297, 10.707], [7.542, 2.336, 11.356], [10.42, 4.1, 9.616], [4.936, 7.294, 6.907], [5.066, 6.51, 12.971], [1.212, 3.789, 10.563], [6.409, 2.52, 7.715], [6.594, 1.3, 8.776], [6.242, 6.45, 7.354], [2.603, 3.242, 9.916], [8.523, 5.543, 8.334], [8.969, 8.683, 11.172], [10.264, 0.127, 6.155], [7.598, 1.391, 9.986], [2.642, 7.231, 10.077], [1.018, 2.407, 14.505], [5.735, 7.763, 12.195], [7.451, 9.298, 10.896], [9.132, 2.937, 5.819], [0.816, 5.0, 5.742], [6.099, 10.469, 7.965], [4.792, 9.042, 10.154], [6.217, 2.586, 6.089], [9.75, 4.507, 8.208], [1.367, 7.693, 12.37], [9.269, 3.171, 7.423], [0.504, 5.069, 7.341], [4.152, 6.164, 6.031], [0.719, 6.55, 5.178], [2.294, 9.551, 10.688], [3.755, 4.588, 6.262], [1.466, 5.214, 11.345], [2.544, 9.824, 8.336], [3.454, 4.271, 7.825], [10.143, 9.764, 11.745], [7.463, 6.754, 8.347], [5.861, 5.176, 12.484], [7.596, 3.936, 10.838], [3.888, 0.28, 6.342], [4.923, 3.544, 5.763], [3.282, 8.65, 9.39], [9.679, 10.195, 7.618], [3.764, 2.814, 18.519], [1.465, 2.8, 22.115], [9.24, 2.791, 22.31], [2.87, 8.041, 22.605], [1.498, 1.043, 24.066], [6.749, 1.043, 24.066], [7.31, 4.492, 18.708], [3.623, 2.031, 15.366], [9.233, 6.288, 22.314], [6.743, 4.542, 24.081], [8.519, 4.528, 20.519], [3.136, 7.836, 16.414], [4.292, 0.957, 20.561], [0.579, 8.684, 16.66], [8.116, 4.538, 22.605], [1.494, 4.54, 24.076], [-0.941, 1.036, 24.125], [6.446, 10.065, 18.98], [1.457, 6.286, 22.118], [1.434, 9.655, 18.868], [6.707, 6.286, 22.12], [7.446, 8.17, 18.663], [6.716, 2.802, 22.12], [9.24, 9.786, 22.306], [5.79, 4.835, 19.942], [0.715, 6.102, 18.086], [0.207, 2.791, 23.698], [6.746, 8.039, 24.071], [9.039, 9.653, 18.461], [4.305, 8.046, 24.135], [4.712, 6.392, 16.52], [7.725, 1.069, 18.171], [8.756, 3.0, 18.42], [6.49, 1.243, 16.647], [2.87, 4.542, 22.605], [5.458, 2.794, 23.702], [3.986, 9.791, 22.313], [6.203, 4.867, 17.074], [8.42, 1.082, 20.526], [8.409, 6.281, 18.545], [6.185, 7.722, 17.194], [3.333, 4.538, 20.52], [6.363, 2.577, 18.926], [-0.945, 8.039, 24.13], [4.468, 6.347, 20.214], [4.309, 1.042, 24.128], [8.121, 8.037, 22.602], [4.302, 4.542, 24.134], [5.155, 9.627, 20.456], [2.875, 1.044, 22.601], [1.494, 8.039, 24.072], [5.453, 6.291, 23.705], [3.991, 2.795, 22.312], [4.772, 2.917, 20.152], [3.983, 6.294, 22.319], [-0.339, 9.588, 20.156], [1.464, 9.79, 22.117], [-0.483, 6.059, 19.8], [1.768, 7.8, 18.099], [0.511, 4.264, 19.838], [0.206, 9.786, 23.697], [9.261, 1.03, 16.749], [6.716, 9.789, 22.118], [-0.741, 2.722, 20.161], [-0.948, 4.538, 24.131], [8.126, 1.038, 22.6], [5.456, 9.791, 23.699], [1.385, 2.369, 17.074], [3.496, 6.436, 18.51], [0.202, 6.286, 23.702], [0.558, 7.752, 20.009], [0.471, 0.319, 17.454], [5.968, 7.733, 19.961], [3.571, 8.227, 20.55], [1.846, 8.766, 14.986], [5.485, 9.972, 15.452], [1.794, 0.257, 15.854], [0.21, 1.141, 19.419], [-0.968, 3.381, 15.896], [5.107, 6.648, 14.552], [5.005, 2.952, 16.736], [8.588, 8.15, 20.521], [3.572, 4.746, 16.497], [0.04, 1.351, 12.948], [3.724, 1.087, 11.636], [2.215, 4.336, 18.268], [1.614, 10.146, 13.173], [9.276, 5.326, 12.708]]}, "run_times": ["melt and quench of 2 cells with the learned potential PET-MAD, 64 runs (160 atoms): 2,143 to 5,660 s each on 4 vCPUs (AMD EPYC, Intel Xeon).", "r²SCAN relaxation, 124 runs (160 atoms): 97 to 1,588 s each on 16 vCPUs (AMD EPYC, Intel Xeon).", "HSE06 single point, 4 runs (160 atoms): 531 to 1,010 s each on 16 vCPUs (AMD EPYC, Intel Xeon)."]}